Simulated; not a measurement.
{"formula": "Cs9Tl4O3", "space_group": "I23", "property": "band gap", "method": {"name": "HSE06, without phonons or spin–orbit coupling", "program": "dft", "known_error": "In our tests HSE06 and r²SCAN disagreed on which magnets are half-metals, as on Co₂MnSi and Co₂FeSi, and we have no test of one spin's gap against measurement."}, "notes": ["HSE06 exaggerates a metal's splitting of the spins, and can make a half-metal of one that really has no such gap, or no moments.", "The calculation keeps the crystal's symmetry, so it could miss a gap that needs orbitals or charges to order, or atoms to pair.", "The remaining notes are on the crystal's structure and ground state.", "The ground state's band edges weren't searched for again with spin–orbit coupling, so its gap with that may be too wide. The ground state's two gaps alone don't show whether spin–orbit coupling has inverted the bands.", "r²SCAN can give a metal moments that are too large, or that the real one lacks, and can choose the wrong order."], "caution": "The crystal's structure or ground state is in some doubt; see the notes after the results.", "values": {"band_gap_eV": 0.0, "gap_of_one_spin_eV": 0.62}, "structure": {"cell": {"a": 13.523}, "sites": [["Cs", "12d", 0.365, 0, 0], ["Cs", "24f", 0.0465, 0.2849, 0.3302], ["Tl", "8c", 0.0876, 0.0876, 0.0876], ["Tl", "8c", 0.3644, 0.3644, 0.3644], ["O", "12e", 0.1683, 0.5, 0]], "relaxed_in": "r²SCAN", "starting_structure": "a measured one from the Crystallography Open Database"}, "ground_state": {"method": "r²SCAN", "program": "dft", "energy_above_hull_meV_per_atom": 12, "band_gap_eV": 0.0, "band_gap_with_spin_orbit_eV": 0.29, "magnetic_order": "ferromagnetic", "kind_of_order_is_decided_in_this_method": false}, "notes_on_the_results": {"notes": ["It is a half-metal in HSE06: the minority spin has a gap of 0.62 eV, with the Fermi level about 0.3 eV above the gap's lower edge.", "In r²SCAN it is a half-metal too.", "The remaining notes are on the crystal's structure and ground state.", "The ground state's Fermi level lies about 0.5 eV below a gap of about 0.3 eV, with 4 holes between them for every 32 atoms.", "The moments vanish in a run with spin–orbit coupling, so the magnetic order that is given may exist only without it."]}, "run_times": {"this_property": ["HSE06 single point with band energies (32 atoms, 2×2×2 k-mesh, bands at 2 k-points, spin-polarised): 88 s on 32 vCPUs (AMD EPYC)."]}}